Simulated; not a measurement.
{"formula": "Rb2SrCr2O8", "space_group": "R-3m", "property": "spin–orbit splittings at the band edges", "method": {"name": "r²SCAN with spin–orbit coupling", "program": "dft", "known_error": "In our tests on 11 semiconductors with no atom heavier than tellurium, r²SCAN's split-off energies were typically 5% under the measured ones (in Carrier and Wei, arXiv:cond-mat/0403409), while its gaps are usually too narrow, and its spin splittings have had only one test against measurement (Sakano et al., arXiv:1205.3005)."}, "notes": ["The bands, and so the gap, were made self-consistent with spin–orbit coupling, with no atom moved.", "The crystal has an inversion, which with time reversal keeps every level twofold, so no band's spins are split.", "Coordinates of k are in the reciprocal axes of the conventional cell.", "The remaining notes are on the crystal's structure and ground state.", "In a chromate or an alkali metal's vanadate, the gap in r²SCAN can be too wide, as four were by 15 to 23% in our tests."], "structure": {"cell": {"a": 5.718, "c": 21.949}, "sites": [["Rb", "6c", 0, 0, 0.1984], ["Sr", "3a", 0, 0, 0], ["Cr", "6c", 0, 0, 0.3974], ["O", "6c", 0, 0, 0.3235], ["O", "18h", 0.1572, 0.8428, 0.5782]], "relaxed_in": "r²SCAN", "starting_structure": "a calculated one from the Materials Cloud three-dimensional crystals database, as copied in the data set Massive Atomic Diversity"}, "values": {"r²SCAN_gap_without_the_coupling_eV": 3.21, "r²SCAN_gap_with_the_coupling_eV": 3.21, "valence_top_at": "Γ", "conduction_bottom_at": "zone-boundary point k = (0.5, 0, 0.5)", "valence_spin_splitting_meV": 0, "valence_spin_splitting_coefficient_α_eV_Å": 0, "conduction_spin_splitting_meV": 0, "conduction_spin_splitting_coefficient_α_eV_Å": 0}, "ground_state": {"method": "r²SCAN", "program": "dft", "energy_above_hull_meV_per_atom": 0, "magnetic_order": "none"}, "notes_on_the_results": {"notes": ["Without the coupling, neither edge is a threefold level that lies clear of the other bands, so no split-off energy is given."]}, "run_times": {"this_property": ["r²SCAN+SOC single point with band energies (13 atoms, 50 k-points, with a search for the band edges over many further k-points): 5 s on 16 vCPUs (AMD EPYC)."]}}